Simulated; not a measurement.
{"formula": "CaS3O10", "space_group": "P2_1/c", "property": "point defect", "of": {"defect": "C on O's site", "site": ["O", "4e", 0.1784, 0.6497, 0.3488]}, "method": {"name": "HSE06 supercell at one k-point, with the atoms held where r²SCAN left them after a search in PBEsol, and corrected for its size", "program": "VASP 6.6.1, with our DFT code for the band gap and the permittivities, and pydefect 0.10.1 for the correction"}, "notes": ["The remaining notes are on the crystal's structure and ground state.", "The gap in r²SCAN is typically 20 to 30% too narrow, by our tests."], "caution": "Some of these results are doubtful; see the notes after them.", "structure": {"cell": {"a": 8.425, "b": 9.075, "c": 12.935, "beta": 128.83}, "sites": [["Ca", "4e", 0.2259, 0.2253, 0.0228], ["S", "4e", 0.0556, 0.0763, 0.2128], ["S", "4e", 0.2961, 0.612, 0.1388], ["S", "4e", 0.3533, 0.6645, 0.502], ["O", "4e", 0.0078, 0.5759, 0.6728], ["O", "4e", 0.0918, 0.6552, 0.0795], ["O", "4e", 0.1182, 0.1609, 0.1497], ["O", "4e", 0.1646, 0.1045, 0.3511], ["O", "4e", 0.1784, 0.6497, 0.3488], ["O", "4e", 0.3196, 0.5644, 0.5716], ["O", "4e", 0.328, 0.0423, 0.6338], ["O", "4e", 0.3299, 0.6721, 0.0273], ["O", "4e", 0.4526, 0.6863, 0.26], ["O", "4e", 0.4608, 0.1578, 0.9793]], "relaxed_in": "r²SCAN", "starting_structure": "a calculated one from the Materials Project"}, "values": {"host_band_gap_eV": 7.28, "stable_charges": null, "transition_levels": [{"charges": "+2/+1", "above_valence_band_eV": 1.17, "below_conduction_band_eV": 6.11}, {"charges": "+1/0", "above_valence_band_eV": 2.65, "below_conduction_band_eV": 4.63}, {"charges": "0/-1", "above_valence_band_eV": null, "below_conduction_band_eV": null}, {"charges": "-1/-2", "above_valence_band_eV": null, "below_conduction_band_eV": null}]}, "ground_state": {"method": "r²SCAN", "program": "our DFT code", "energy_above_hull_meV_per_atom": 0, "magnetic_order": "none"}, "notes_on_the_results": {"notes": ["Charges from +2 to −2 were calculated, in a supercell of 112 atoms whose images lie 12.4 Å apart. There, at one mean-value k-point, away from Γ, VASP relaxed 21 defect structures with PBEsol, and then, with r²SCAN, the best at each charge that the defect held. A relaxation stops, often at its first step in the second functional, once it is predicted to gain under 4 meV more in the first or 8 meV in the second, and that gain is counted. One that runs out of steps may have up to 50 meV left. The size correction (after Kumagai and Oba) uses a static permittivity of 5.3 to 6.1 by axis. Of three sites it is on the one that is lowest at a charge of −2, by 1.83 and 2.32 eV in PBEsol. Its other charges were started only there, and on another site its levels may differ. Of the ten sites that O has, only three were calculated.", "VASP then ran HSE06 on five of the defect's structures and on the perfect cell, with the atoms held. Those are the states that were stable in r²SCAN or might become so, and the hybrid hasn't tested any other charge. The valence-band top is the perfect cell's highest level, moved by r²SCAN's step from its k-point to the true top, and the gap of 7.3 eV is HSE06's by our DFT code.", "The study in r²SCAN has these doubts. At a charge of −1, but for the move of the conduction-band bottom to HSE06's, electrons are bound hardly more deeply than in the perfect crystal, if at all, and may lie on the host. So that charge isn't counted. Whether a charge more negative than 0 is stable isn't known, since that turns on an energy that this method can't give. The hybrid ran only on its structures, so a level beside a charge of −1 isn't settled here either.", "As the Fermi level rises through the gap, the defect's charge seems to go from +2 to +1, then 0, then −1, then −2. (+2/+1) lies 1.17 eV above the valence-band top and 6.11 eV below the conduction-band bottom. (+1/0) lies 2.65 eV above the valence-band top and 4.63 eV below the conduction-band bottom. (0/−1) isn't settled, and came out 3.17 eV above the valence-band top and 4.11 eV below the conduction-band bottom. (−1/−2) isn't settled, and came out 4.44 eV above the valence-band top and 2.84 eV below the conduction-band bottom.", "Counting from the valence-band top, the study from r²SCAN's energies, in the same gap, has (+2/+1) at 0.84 eV; (+1/0) at 2.75 eV; (0/−1) at 3.05 eV; (−1/−2) at 4.50 eV. Not all of that study's levels are settled.", "At a charge of −2, it has 2 O at 1.24 to 1.27 Å and 1 S at 1.88 Å, where O had 2 S at 1.57 to 1.73 Å (of which 1 S is now 3.10 Å away), and lies 1.7 Å off the site, and 2 O atoms have moved 1.8 Å off their sites. At a charge of −1, with one unpaired electron and 97% of the atoms' spin on one S and two O, it has 2 O at 1.17 Å, where O had 2 S at 1.57 to 1.73 Å (of which 2 S are now 3.26 to 3.31 Å away), and lies 2.3 Å off the site, and one O atom has moved 2.5 Å off its site. At a charge of 0, it has 2 O at 1.21 Å, where O had 2 S at 1.57 to 1.73 Å (of which 2 S are now 2.11 to 3.08 Å away), and lies 1.2 Å off the site, and one O atom has moved 1.9 Å towards the defect's site. At a charge of +1, with one unpaired electron and 94% of the atoms' spin on one S and three O, it has 2 O at 1.16 Å, where O had 2 S at 1.57 to 1.73 Å (of which 2 S are now 3.33 to 3.46 Å away), and lies 2.3 Å off the site, and one O atom has moved 2.5 Å off its site. At a charge of +2, it has 2 O at 1.18 to 1.41 Å, where O had 2 S at 1.57 to 1.73 Å (of which 2 S are now 1.88 to 3.32 Å away), and lies 1.2 Å off the site, and one O atom has moved 1.8 Å off its site.", "At a charge of −1, HSE06 leaves a force of 1.2 eV/Å, net of any in the perfect cell, on an atom, so that state might gain up to some tenths of an eV by relaxing.", "At a charge of +2 at least one starting structure didn't settle, or rearranged the whole cell, and is left out.", "At a charge of −1 and +1 it has moved so far that it is really an interstitial beside a vacancy. Only the nearest neighbours are listed, so longer bonds may be left out.", "In the study in r²SCAN, the last hole at a charge of +2 is bound hardly more deeply, if at all, than one that traps itself in the perfect crystal, which gains 1.12 eV with its self-interaction avoided. So it may belong or pass to the host, and that charge may not be stable. HSE06 often makes so wide a gap too narrow, by a few tenths of an eV or, in the widest, by over 2 eV, so levels may lie further from one edge or both than is given, and one just inside the true gap may be missed."], "on_the_method": {"known_error": "Only two deep acceptors' levels were checked, which were 0.06 and 0.13 eV deeper than measured."}}, "run_times": {"this_property": ["Our DFT code, r²SCAN single point (56 atoms, 12 k-points): 20 s on 4 vCPUs (Intel Xeon 6975P-C).", "Our DFT code, HSE06 single point with band energies (56 atoms, 8 k-points, bands at 1 k-point): 3.1 min on 32 vCPUs (AMD EPYC).", "Our DFT code, r²SCAN single point with band energies (56 atoms, 36 k-points, bands at 4 k-points): 16 s on 16 vCPUs (AMD EPYC).", "Our DFT code, r²SCAN DFPT Γ-point phonons, permittivity and Born charges with their ground state (56 atoms, 12 k-points, further k-points of its own for the field's response): 3.6 min on 16 vCPUs (AMD EPYC).", "pydefect, finite-size charge corrections, 24 runs: 2 to 3 s each on 4 vCPUs, summing to 52 s.", "Its runs, timed or not, include those on the perfect crystal, and the semilocal search for the defect's structures."]}}